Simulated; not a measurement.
{"formula": "YAuTe2", "space_group": "Ima2", "property": "electronic permittivity and Born charges", "method": {"name": "HSE06 perturbation theory, with the ions held, on the structure from r²SCAN+rVV10", "program": "dft", "known_error": "In our tests of HSE06 on 19 crystals without moments, the electronic permittivity was typically 2% from the measured one, and at worst 35% too low."}, "notes": ["The structure's stability wasn't tested in HSE06.", "The remaining notes are on the crystal's structure and ground state.", "The ground state's two gaps alone don't show whether spin–orbit coupling has inverted the bands.", "Without spin–orbit coupling, a narrow gap in r²SCAN+rVV10 of a compound of Sb, Te, Hg or Tl can be too wide as well as too narrow.", "With spin–orbit coupling a gap in r²SCAN+rVV10 is usually too narrow, unless the bands are inverted, so it needn't be nearer the real one than the gap without."], "caution": "Some of these results are doubtful; see the notes after them.", "values": {"electronic_permittivity": null, "refractive_index": null, "principal_refractive_indices": null, "birefringence": null, "reflectance_below_the_gap": null, "electronic_polarisability_Å3_per_formula_unit": null, "electronic_permittivity_tensor": null, "born_charges_e": null}, "structure": {"cell": {"a": 8.139, "b": 4.108, "c": 13.119}, "sites": [["Y", "4b", 0.25, 0.0124, 0], ["Au", "4a", 0, 0, 0.1868], ["Te", "4a", 0, 0, 0.4119], ["Te", "4b", 0.25, 0.5642, 0.1835]], "relaxed_in": "r²SCAN+rVV10", "starting_structure": "a calculated one from the Alexandria database"}, "ground_state": {"method": "r²SCAN+rVV10", "program": "dft", "energy_above_hull_meV_per_atom": 32, "magnetic_order": "none"}, "notes_on_the_results": {"notes": ["The numbers that follow are only as calculated, and are too unsure to count as results. The response to a field didn't converge with the k-points of our usual mesh, and no finer one was run.", "Electronic permittivity ε∞, with the ions held: 18.43 along a, 17.23 along b and 11.17 along c, with a mean of 15.61. Well below the gap and above the vibrations, the mean gives a refractive index of 3.951, and the birefringence is 0.951.", "Born charges in e, as means over directions: Y +3.53 (principal values +2.81, +3.61 and +4.16), Au +0.72 (principal values +0.03, +0.88 and +1.26), Te1 −2.41 (principal values −2.69, −2.31 and −2.23), Te2 −1.84 (principal values −2.17, −1.89 and −1.47).", "Where the gap without exact exchange is narrow or closed, as it is here, HSE06's electronic permittivity can be far off.", "Spin–orbit coupling more than halves the gap in r²SCAN+rVV10, so these values, which leave it out, may be far off."]}, "run_times": {"this_property": ["HSE06 single point (8 atoms, 48 k-points): 12 s on 16 vCPUs (AMD EPYC).", "HSE06 DFPT permittivity and Born charges with their ground state (8 atoms, 48 k-points): 12 min on 32 vCPUs (Intel Xeon).", "Together these used 6.6 vCPU-hours."]}}